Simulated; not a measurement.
{"formula": "NaHf2(AsO4)3", "space_group": "R-3c", "property": "point defect", "of": {"defect": "Si on As's site"}, "method": {"name": "HSE06 supercell at one k-point, with the atoms held where r²SCAN left them after a search in PBEsol, and corrected for its size", "program": "VASP 6.6.1, with our DFT code for the band gap and the permittivities, and pydefect 0.10.1 for the correction", "known_error": "Only two deep acceptors' levels were checked, which were 0.06 and 0.13 eV deeper than measured; it binds localised holes less deeply than our study in r²SCAN, by up to 2 eV in the widest gaps."}, "notes": ["Charges from +1 to −1 were calculated, in a supercell of 108 atoms whose images lie 9.3 Å apart. There, at one mean-value k-point, away from Γ, VASP relaxed eleven defect structures with PBEsol, and then, with r²SCAN, the best at each charge that the defect held. A relaxation stops, often at its first step in the second functional, once it is predicted to gain under 4 meV more in the first or 8 meV in the second, and that gain is counted. One that runs out of steps may have up to 50 meV left. The size correction (after Kumagai and Oba) uses a static permittivity of 8.4 to 9.5 by axis.", "Only the nearest neighbours are listed, so longer bonds may be left out.", "The remaining notes are on the crystal's structure and ground state.", "The gap in r²SCAN is typically 20 to 30% too narrow, by our tests."], "caution": "Some of these results are doubtful; see the notes after them.", "structure": {"cell": {"a": 9.168, "c": 22.932}, "sites": [["Na", "6b", 0, 0, 0], ["Hf", "12c", 0, 0, 0.1426], ["As", "18e", 0.2909, 0, 0.25], ["O", "36f", 0.0111, 0.1923, 0.1902], ["O", "36f", 0.0227, 0.1838, 0.9166]], "relaxed_in": "r²SCAN", "starting_structure": "a calculated one from the Materials Cloud three-dimensional crystals database, as copied in the data set Massive Atomic Diversity"}, "values": {"host_band_gap_eV": 6.2, "stable_charges": [0, -1], "further_charges_may_be_stable": true, "transition_levels": [{"charges": "0/-1", "above_valence_band_eV": 1.08, "below_conduction_band_eV": 5.12}]}, "ground_state": {"method": "r²SCAN", "program": "our DFT code", "energy_above_hull_meV_per_atom": 0, "magnetic_order": "none"}, "notes_on_the_results": {"notes": ["VASP then ran HSE06 on two of the defect's structures and on the perfect cell, with the atoms held. Those are the states that were stable in r²SCAN or might become so, and the hybrid hasn't tested any other charge. The valence-band top is the perfect cell's highest level, moved by r²SCAN's step from its k-point to the true top, and the gap of 6.2 eV is HSE06's by our DFT code. These values leave out spin–orbit coupling, which hardly changes the ground state's gap.", "As the Fermi level rises through the gap, the defect's charge goes from 0 to −1. (0/−1) lies 1.08 eV above the valence-band top and 5.12 eV below the conduction-band bottom. No positive state was found to be stable in the gap (but no starting structure put a second hole into the first one's distortion).", "Counting from the valence-band top, the study from r²SCAN's energies, in the same gap, has (0/−1) at 1.78 eV. That study's energy at a charge of 0 isn't plain r²SCAN's, whose self-interaction tends to spread a carrier. The trapped hole's energy is taken from its orbital, as calculated in the same structure without that carrier.", "At a charge of −1, it has 4 O at 1.62 Å, where As had 4 O at 1.68 Å. At a charge of 0, with one unpaired electron and 68% of the atoms' spin on one O, it has 4 O at 1.60 to 1.68 Å, where As had 4 O at 1.68 Å.", "With self-interaction taken out, the study in r²SCAN traps a hole 1.78 eV from the valence-band top, at a charge of 0. Methods can differ by half an eV or more on such a carrier, even on one structure.", "HSE06 often makes so wide a gap too narrow, by a few tenths of an eV or, in the widest, by over 2 eV, so levels may lie further from one edge or both than is given, and one just inside the true gap may be missed."]}, "run_times": {"this_property": ["Our DFT code, HSE06 single point (36 atoms, 2×2×2 k-mesh): 71 s on 16 vCPUs (AMD EPYC).", "Our DFT code, r²SCAN single point with band energies (36 atoms, 50 k-points, bands at 4 k-points): 10 s on 16 vCPUs (AMD EPYC).", "Our DFT code, r²SCAN DFPT Γ-point phonons, permittivity and Born charges with their ground state (36 atoms, 16 k-points, further k-points of its own for the field's response): 96 s on 16 vCPUs (AMD EPYC).", "pydefect, finite-size charge corrections, 19 runs: 2 to 4 s each on 4 vCPUs, summing to 49 s.", "Its runs, timed or not, include those on the perfect crystal, and the semilocal search for the defect's structures."]}}